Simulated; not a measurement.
{"formula": "PrRe2", "space_group": "P6_3/mmc", "property": "relaxed structure and formation energy", "method": {"name": "r²SCAN", "program": "our DFT code", "known_error": "On compounds of trivalent lanthanides with 4f in the core in our tests, it missed measured volumes by 1.5% and five formation enthalpies by 0.1 eV per atom on average. Its competing phases and elements may have used one too. Put on one zero, their energies agreed within 0.13 meV per atom in nine of ten, but about one magnetic run in fifty ended in another state."}, "notes": ["A learned potential took the relaxation's first steps, and DFT finished it. No distortion of lower symmetry was looked for, except any that an order of spins or orbitals brings, so the crystal may be unstable against one.", "The values with spin–orbit coupling rest on a further run, with no atom moved. All the others leave it out. In our tests on six compounds, our DFT code and VASP differed by 0.01 eV per atom on average in the coupling's effect on the formation energy. The coupling's change in the states at the Fermi level is from a coarse mesh of k-points, which in our tests left it up to 0.06 per eV per atom off.", "The hull is built from a list of measured and predicted phases of these elements, in the same method. Most of those were relaxed by a learned potential and then loosely by DFT, which in a few left the potential's cell as it was.", "The states at the Fermi level are averaged over about 0.1 eV.", "A label such as Re1 counts that element's sites, in the structure's order.", "The formation energy is relative to double hcp Pr and hcp Re.", "Pr is calculated as trivalent, with its 4f electrons held in the core, so their moment and levels are left out. Its PAW file is pslibrary's, regenerated with an added f projector that was set by agreement with VASP.", "Holding 4f in the core leaves false steps in formation energy from one lanthanide to the next. The energy above the hull mostly cancels these steps. A frozen 4f shell overstates the lanthanides' contraction. In our r²SCAN tests against measured cells, insulators' volumes were typically 2% too large with Pr or Nd and 1 to 2% too small with Dy to Tm, against 0.5% too large with Y, La or Lu.", "Its values with spin–orbit coupling are our DFT code's without it, plus the changes that VASP finds in r²SCAN, since our DFT code can't add it with our PAW files that hold 4f electrons in the core."], "values": {"formation_energy_eV_per_atom": 0.086, "energy_above_hull_meV_per_atom": 86, "band_gap_eV": 0.0, "states_at_fermi_level_per_eV_per_atom": 0.75, "unenhanced_sommerfeld_coefficient_mJ_per_K2_per_mol_of_atoms": 1.76, "density_g_per_cm3": 14.45, "volume_Å3_per_atom": 19.66, "magnetic_order_without_4f_moments": "none", "formation_energy_with_spin_orbit_eV_per_atom": 0.067, "band_gap_with_spin_orbit_eV": 0.0, "states_at_fermi_level_with_spin_orbit_per_eV_per_atom": 0.82, "dimensions_of_bonding": 3, "is_polar": false, "nearest_neighbours_Å": {"Re–Re": 2.72, "Pr–Re": 3.2}, "neighbours": {"Pr": "12 Re (3 at 3.20, 6 at 3.23 and 3 at 3.24 Å) and 4 Pr (1 at 3.35 and 3 at 3.38 Å)", "Re1": "6 Re at 2.76 Å and 6 Pr at 3.24 Å [icosahedron]", "Re2": "6 Re (2 at 2.72, 2 at 2.76 and 2 at 2.81 Å) and 6 Pr (2 at 3.20 and 4 at 3.23 Å) [icosahedron]"}, "lowest_mixture_of_other_formulas": [{"formula": "Re", "share_of_atoms": 0.667}, {"formula": "Pr", "share_of_atoms": 0.333}], "energy_above_that_mixture_meV_per_atom": 86}, "structure": {"cell": {"a": 5.523, "c": 8.93}, "sites": [["Pr", "4f", "1/3", "2/3", 0.0622], ["Re", "2a", 0, 0, 0], ["Re", "6h", 0.8306, 0.6612, 0.25]], "relaxed_in": "r²SCAN", "before_relaxation": {"source": "a calculated one from the Materials Project", "space_group": "P6_3/mmc", "cell": {"a": 5.55, "c": 9}, "sites": [["Pr", "4f", "1/3", "2/3", 0.0613], ["Re", "2a", 0, 0, 0], ["Re", "6h", 0.83, 0.66, 0.25]]}}, "notes_on_the_results": {"notes": ["Another structure of this formula, one from the Materials Project in space group Fd-3m, lies 26 meV per atom above the crystal.", "The relaxed crystal is itself among the listed phases, one from the Materials Project, and the Materials Project or the COD lists a sample in its space group.", "No lower state came from starting with parallel or opposed spins."]}, "run_times": {"relaxation_and_ground_state": ["The learned potential PET-OMat, first guess at the structure, which DFT may not use (12 atoms): 12 s on 4 vCPUs (AMD EPYC).", "Our DFT code, r²SCAN single point, 9 runs (12 atoms): from 9 s (196 k-points, light settings) to 39 s (196 k-points, spin-polarised, light settings) on 4 vCPUs (AMD EPYC), summing to 3.2 min.", "Our DFT code, r²SCAN single point, 2 runs (12 atoms, 196 k-points, spin-polarised, light settings): 25 to 34 s each on 16 vCPUs (AMD EPYC).", "Our DFT code, r²SCAN relaxation, 2 runs (12 atoms): 10 s (196 k-points, 5 steps) and 14 s (486 k-points, 4 steps) on 16 vCPUs (AMD EPYC).", "Our DFT code, r²SCAN single point with band energies (12 atoms, 245 k-points, bands at 95 k-points): 9 s on 16 vCPUs (AMD EPYC)."]}}